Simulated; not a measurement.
{"formula": "SrTmInBr6", "space_group": "P-31c", "property": "refractive index and optical absorption", "method": {"name": "r²SCAN+rVV10 by independent particles, moved to HSE06's gap, without excitons, local fields, phonons or spin–orbit coupling", "program": "our DFT code", "known_error": "We have no test with 4f electrons held in the core, and in our tests on 54 other crystals with direct gaps over 1.2 eV, it missed the refractive index measured below the gap by 3% on average."}, "notes": ["The 4f electrons of Tm are held in the core, so every transition from or to them is missing, and the real crystal can absorb light below these onsets.", "Spin–orbit coupling, which is left out, may lower the onsets.", "The onsets share the error of HSE06's gap. In our tests on six semiconductors with 4f electrons in the core, HSE06's gap was narrower than the measured one, mostly an edge of absorption, by 0.35 eV on average and by up to 0.6.", "The remaining notes are on the crystal's structure and ground state.", "Tm is calculated as trivalent, with its 4f electrons held in the core, so their moment and levels are left out. Its PAW file is pslibrary's, regenerated with an added f projector that was set by agreement with VASP.", "Tm's empty 4f level may really lie below the conduction band, and narrow the gap.", "The gap in r²SCAN+rVV10 is usually too narrow, unless a real 4f level lies inside it."], "values": {"refractive_index_at_long_wavelengths": 1.89, "electronic_permittivity": 3.57, "refractive_index_at_589_nm": 1.95, "refractive_index_at_589_nm_by_polarisation": {"across c": 1.96, "along c": 1.94}, "birefringence_at_long_wavelengths": 0.02, "birefringence_at_589_nm": 0.021, "abbe_number": 19, "onset_of_direct_absorption_at_1_per_μm_eV": 4.15, "onset_above_band_gap_eV": 0.23, "onset_of_direct_absorption_at_10_per_μm_eV": 4.37, "direct_absorption_at_589_nm_per_μm": 0, "efficiency_of_an_ideal_solar_cell_0.5_μm_thick_by_direct_absorption_percent": 0.0}, "structure": {"cell": {"a": 7.552, "c": 13.246}, "sites": [["Sr", "2c", "1/3", "2/3", 0.25], ["Tm", "2d", "2/3", "1/3", 0.25], ["In", "2b", 0, 0, 0], ["Br", "12i", 0.0281, 0.3799, 0.6287]], "relaxed_in": "r²SCAN+rVV10", "starting_structure": "a calculated one from the Alexandria database"}, "ground_state": {"method": "r²SCAN+rVV10", "program": "our DFT code", "energy_above_hull_meV_per_atom": 40, "magnetic_order_without_4f_moments": "none"}, "notes_on_the_results": {"notes": ["Every transition is moved up by 0.54 eV, which makes the least direct gap 4.07 eV, as in HSE06. The band gap in HSE06 is 3.92 eV, and without phonons nothing is absorbed between the two.", "The transition across r²SCAN+rVV10's least direct gap, at Γ, is weak: its Kane energy 2|p|²/m is 0.61 eV, as a mean over polarisations (0.00 across c and 1.8 along c). The first transition at that point whose mean Kane energy is 1 eV or more lies 0.08 eV higher.", "The polarisations' onsets lie close together: their spread, from where one reaches 1 per μm to where all do, is 0.04 eV.", "Up to 11 eV, the mean ε₂, smoothed by 0.1 eV, has peaks of 3.9 at 4.6 eV, 5.0 at 6.4 eV, 3.7 at 8.1 eV and 3.9 at 9.3 eV."]}, "run_times": {"this_property": ["Our DFT code, HSE06 single point with band energies (18 atoms, 12 k-points, bands at 4 k-points): 5.0 min on 16 vCPUs (Intel Xeon).", "Our DFT code, r²SCAN+rVV10 single point with independent-particle optics (18 atoms, 48 k-points, 207 bands, k·p interpolation between the k-points): 2.6 min on 4 vCPUs (Intel Xeon).", "Our DFT code, r²SCAN+rVV10 single point with independent-particle optics (18 atoms, 48 k-points, 1 k-point for the optics, 72 empty bands): 2.0 min on 4 vCPUs (Intel Xeon).", "Together these used 98 vCPU-minutes."]}}